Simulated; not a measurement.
{"formula": "HfTaV2Ge2", "space_group": "P4mm", "property": "magnetic ground state among collinear orders", "method": {"name": "r²SCAN", "program": "dft", "known_error": "On metals of V to Ni other than oxides and halides in our tests, it told rightly whether a magnet has a net moment or is an antiferromagnet in 82 of 96, made strong magnets' net moments 14% too large on average, and gave moments to 13 of 22 that have no magnetic order. Its competing phases and elements may have used any of our builds. Put on one zero, their energies agreed within 0.13 meV per atom in nine of ten, but about one magnetic run in fifty ended in another state."}, "notes": ["The moments are spins alone, and a site's is that within a sphere whose radius is about 0.4 of its atom's shortest bond.", "The values with spin–orbit coupling rest on a further run, with no atom moved and the spins started along c. All the others leave it out.", "Plain r²SCAN's moments in the antiferromagnetic metals that we tested were about right where the measured ones are large, but 1 to 2 μB too high where those are about 2 μB or less. Plain r²SCAN also gives moments, small or large, to many metals that have no magnetic order."], "caution": "Some of these results are doubtful; see the notes after them.", "values": {"magnetic_order": "antiferromagnetic", "kind_of_order_is_decided_in_this_method": false, "net_moment_μB_per_formula_unit": 0.0, "site_moments_μB": {"V": [0.61, -0.61]}, "with_spin_orbit": {"sizes_of_spin_moments_μB": {"V": 0.6}}, "without_it_on_the_same_k_points": {"sizes_of_spin_moments_μB": {"V": 0.61}}, "list_of_orders": [{"order": "the ground state's order (spins opposed in all of the V–V pairs at 2.56 Å and none at 7.17 Å)", "energy_meV_per_magnetic_atom": -1.7}, {"order": "spins opposed in all of the V–V pairs at 2.56 Å and all at 7.17 Å (0.4 μB on V)", "energy_meV_per_magnetic_atom": -0.6}, {"order": "no moments", "energy_meV_per_magnetic_atom": 0}]}, "structure": {"cell": {"a": 3.631, "c": 7.181}, "sites": [["Hf", "1a", 0, 0, 0], ["Ta", "1b", 0.5, 0.5, 0.2712], ["V", "2c", 0.5, 0, 0.632], ["Ge", "1a", 0, 0, 0.3787], ["Ge", "1b", 0.5, 0.5, 0.887]], "relaxed_in": "r²SCAN", "starting_structure": "a calculated one from the Open Quantum Materials Database"}, "ground_state": {"method": "r²SCAN", "program": "dft", "energy_above_hull_meV_per_atom": 16}, "notes_on_the_results": {"notes": ["By their coarse meshes of k-points, the list's energies can be several meV off.", "The magnetic order is undecided, since the lowest states are too close to rank with confidence. The values are for one of them. Spins are opposed in all of the V–V pairs at 2.57 Å and in none at 3.63 Å. The spins form alternating (100) layers, 1.8 Å apart. Only some starts reach its moments, and DFT often gives such a metal moments that the real one lacks, so this one's may not be real.", "This is the lowest state found from ten collinear starts. The list's distances and energies, per V, are from rougher runs with fewer k-points, on the structure relaxed from parallel spins. With the two compared states relaxed and with the full k-points, this state lies 3.9 meV per V below the state without moments."]}}